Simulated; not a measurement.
{"formula": "CaIr2Zn2B", "space_group": "P4/mmm", "property": "electric field gradients and quadrupole couplings", "method": {"name": "r²SCAN", "program": "dft", "known_error": "These runs use's own PAW data, which differ from the ground state's."}, "notes": ["The gradients are for atoms at rest. Vzz is the tensor's principal value of largest size. A coupling is the size of eQVzz/h, for the isotope's tabulated quadrupole moment Q (Stone, IAEA, INDC(NDS)-0833, 2021).", "Spin–orbit coupling is left out, which can move the gradients at and beside Ir. In our tests it moved some heavy elements' by next to nothing, and Bi's in Bi₂Se₃ by over half."], "caution": "Some of these results are doubtful; see the notes after them.", "structure": {"cell": {"a": 4.121, "c": 5.612}, "sites": [["Ca", "1a", 0, 0, 0], ["Ir", "2e", 0, 0.5, 0.5], ["Zn", "2h", 0.5, 0.5, 0.2173], ["B", "1b", 0, 0, 0.5]], "relaxed_in": "r²SCAN", "starting_structure": "a calculated one from the Alexandria database"}, "values": {"sites": {"Ca": {"Vzz_1e21_V_per_m2": -1.42, "asymmetry": 0.0, "isotope": "43Ca", "quadrupole_coupling_size_MHz": 1.41, "highest_NQR_line_MHz": 0.301}, "Ir": {"Vzz_1e21_V_per_m2": -24.3, "asymmetry": 0.66, "Vzz_axis": "at right angles to c (towards a neighbouring B)", "isotope": "191Ir", "quadrupole_coupling_size_MHz": 479, "highest_NQR_line_MHz": 256}, "Zn": {"Vzz_1e21_V_per_m2": -6.2, "asymmetry": 0.0, "isotope": "67Zn", "quadrupole_coupling_size_MHz": 18.3, "highest_NQR_line_MHz": 5.49}, "B": {"Vzz_1e21_V_per_m2": 2.02, "asymmetry": 0.0, "isotope": "11B", "quadrupole_coupling_size_MHz": 1.98, "highest_NQR_line_MHz": 0.991}}}, "ground_state": {"method": "r²SCAN", "program": "dft", "energy_above_hull_meV_per_atom": 38, "magnetic_order": "none"}, "notes_on_the_results": {"notes": ["By Löwdin's projections in the DFT code, Ir's d orbitals hold 8.15 electrons, and dxy + dx²−y² − (dxz + dyz)/2 − dz² is +0.47, with z along the axis of Vzz. These counts move charge from anions to cations, so they compare only between sites with like neighbours, and to about 0.03 electron. A positive imbalance makes Vzz more positive, but uneven p orbitals, which aren't counted, often outweigh it.", "The gradient at Ir is less sure than the known error says.", "At Ca, Zn and B, a coarser mesh of k-points may change the gradient by up to a quarter, or by 0.04 × 10²¹ V/m² where it is small."]}, "run_times": {"this_property": ["r²SCAN single point with electric field gradients (6 atoms, 3,920 k-points): 44 s on 4 vCPUs (Intel Xeon).", "r²SCAN single point with electric field gradients on a coarser k-mesh as a check (6 atoms, 1,936 k-points): 17 s on 4 vCPUs (Intel Xeon).", "r²SCAN single point (6 atoms, 864 k-points): 31 s on 4 vCPUs (Intel Xeon).", "Together these used 6.1 vCPU-minutes."]}}